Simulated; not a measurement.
{"formula": "La2Pd2Al", "space_group": "C2/c", "property": "plasma frequency and Fermi velocity", "method": {"name": "r²SCAN", "program": "The DFT code and BoltzTraP2 26.3.1", "known_error": "In our tests on 28 metals, its plasma frequencies missed the measured ones by 13% in the median and were mostly too high, most of all in the magnets Fe and FeSn, at 1.7 and 2.6 times the measured."}, "notes": ["BoltzTraP2 interpolated the bands from 1842 irreducible k-points. The sums over the Fermi surface are at 300 K, without spin–orbit coupling. The plasma frequency is Drude's, unscreened. All electrons are taken to have one mean free path λ, which isn't calculated. Correlations that make electrons heavier are left out."], "caution": "The crystal's structure or ground state is in some doubt; see the notes after the results.", "values": {"plasma_frequency_eV": 2.72, "rms_fermi_velocity_1e5_m_per_s": 3.14, "resistivity_times_mean_free_path_1e-16_ohm_m2": 22.2, "lowest_plasma_frequency_eV": 2.58, "highest_plasma_frequency_eV": 2.87, "resistivity_times_mean_free_path_along_best_axis_1e-16_ohm_m2": 19.5, "resistivity_times_mean_free_path_along_worst_axis_1e-16_ohm_m2": 24.2}, "structure": {"cell": {"a": 10.074, "b": 5.777, "c": 8.264, "beta": 104.93}, "sites": [["La", "8f", 0.1489, 0.1466, 0.1496], ["Pd", "8f", 0.1286, 0.3703, 0.5017], ["Al", "4e", 0, 0.648, 0.25]], "relaxed_in": "r²SCAN", "starting_structure": "a calculated one from the Alexandria database"}, "ground_state": {"method": "r²SCAN", "program": "dft", "energy_above_hull_meV_per_atom": 16, "magnetic_order": "none"}, "notes_on_the_results": {"notes": ["The plasma frequency is 2.87 eV at 6° from the normal to the bc plane, 2.69 at 6° from c and 2.58 along b, with a root mean square of 2.72. On their own k-mesh, these sums have 0.66 states per eV and atom at the Fermi level.", "The resistivity times λ is 19.5 × 10⁻¹⁶ Ω m² at 8° from the normal to the bc plane, 23.6 at 8° from c and 24.2 along b, with a harmonic mean of 22.2.", "The remaining notes are on the crystal's structure and ground state.", "Learned potentials relaxed some other structures of this formula and put them higher, and DFT didn't calculate them, so one may still be lower."]}, "run_times": {"this_property": ["r²SCAN single point with band energies, 8 runs (10 atoms, 200 k-points): from 13 s (bands at 93 k-points) to 38 s (bands at 921 k-points) on 16 vCPUs (AMD EPYC), summing to 3.7 min.", "BoltzTraP2, band interpolation and Boltzmann transport, 4 runs (10 atoms, 7 bands): from 3 s (93 irreducible k-points) to 18 s (1,842 irreducible k-points) on 4 vCPUs (AMD EPYC), summing to 28 s.", "Together these used 61 vCPU-minutes."]}}